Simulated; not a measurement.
{"formula": "Pd2Si", "space_group": "P-62m", "property": "dilute substitutional solute", "of": {"solute": "Ga"}, "method": {"name": "r²SCAN supercell, relaxed in a fixed cell and corrected for its strain", "program": "dft", "known_error": "In pure non-magnetic metals, plain r²SCAN missed 22 measured heats of solution by 0.13 eV on average and up to 0.5, 32 changes of volume by 0.6 Å³ and up to 3.8, with transition metals' the worst, and 18 bindings with a vacancy by 0.07 eV and up to 0.2, and all three heats at saturation were 0.3 to 0.7 eV too high; no compound was checked."}, "notes": ["One atom of Ga took the place of one of Si or Pd in a supercell of 54 atoms that repeats every 9.5 Å, and the atoms were relaxed in the fixed cell. Each of four unlike sites was calculated.", "An element's sites are numbered in the order in which the structure lists them."], "values": {"replaces": "Si", "site": ["Si", "2d", "1/3", "2/3", 0.5], "heat_of_solution_from_its_element_eV": -1.31, "chemical_potential_of_the_replaced_atom_for_that_heat_from_its_element_eV": -1.28, "heat_of_solution_at_saturation_eV": -0.12, "change_of_volume_Å3_per_solute_atom": 2.5}, "structure": {"cell": {"a": 6.463, "c": 3.51}, "sites": [["Pd", "3f", 0.3937, 0, 0], ["Pd", "3g", 0.7355, 0, 0.5], ["Si", "1a", 0, 0, 0], ["Si", "2d", "1/3", "2/3", 0.5]], "relaxed_in": "r²SCAN", "starting_structure": "a measured one from the Crystallography Open Database"}, "ground_state": {"method": "r²SCAN", "program": "dft", "energy_above_hull_meV_per_atom": 0, "magnetic_order": "none"}, "notes_on_the_results": {"notes": ["Its heat of solution on Si2 is −1.31 eV, counted from α-Ga (space group Cmce), so dissolving it gives off heat. That is for the growth of the host that favours the solute most, with a chemical potential, counted from the element at 0 K, of −1.28 eV for Si, in equilibrium with solid Pd₃Si from the Materials Project. The heat would be −0.85 eV on Si1, 0.22 eV on Pd1 and 0.65 eV on Pd2, in the growth that favours each. So those differences needn't be site preferences. The Ga prefers the site of Si2 to that of Pd1 by 2.18 eV where the host is grown poorest in Si, and the site of Si2 to that of Pd1 by 0.25 eV where it is poorest in Pd. At saturation the heat on Si2 is −0.12 eV, with chemical potentials, counted from the elements at 0 K, of −0.67 eV for Ga and −0.76 eV for Si, in equilibrium with solid Pd₄GaSi from Alexandria. That heat depends on how stable solid Pd₄GaSi really is, for which only a predicted structure was used. With little or no cost even then, it may dissolve far beyond the dilute limit, or form a compound that isn't listed.", "With the Ga on Si2, relaxing moves the nearest atoms: 9 Pd by 0.07 Å outwards on average. The Ga stays on the site, and as nearest neighbours has 9 Pd at 2.48 to 2.73 Å. By the cell's stress and the host's bulk modulus, each atom of Ga would swell the crystal by 2.5 Å³, or 18% of a mean atom's volume. This state has no moments, and no run started with one on the solute.", "On Si1 the Ga would change the volume by +2.8 Å³, and has 9 Pd at 2.50 to 2.59 Å. On Pd1 it would change the volume by +2.9 Å³, and has 6 Pd at 2.66 to 2.75 Å and 5 Si at 2.68 to 2.83 Å. On Pd2 it would change the volume by +3.3 Å³, and has 4 Si at 2.58 Å and 8 Pd at 2.65 to 2.93 Å.", "No site between the atoms was calculated. Each cell was relaxed again after the Ga had been pushed 0.3 Å off its place, so that no symmetry could hold it. That gained no more than 0.02 eV. A lower form may still have been missed. Zero-point motion and the entropy of vibrations are left out."]}, "run_times": {"this_property": ["Choice of a supercell: 2 s on 16 vCPUs (AMD EPYC).", "r²SCAN single point, 3 runs (9 atoms, 1,458 k-points): 24 to 33 s each on 4 vCPUs, summing to 87 s.", "r²SCAN single point, 9 runs (54 atoms): from 54 s (3×3×3 k-mesh, spin-polarised) to 4.7 min (243 k-points) on 16 vCPUs (AMD EPYC), summing to 21 min.", "r²SCAN relaxation in a fixed cell, 12 runs (54 atoms, 3×3×3 k-mesh): from 33 s (4 steps) to 88 s (5 steps) on 16 vCPUs (AMD EPYC), summing to 12 min.", "Together these used 9.0 vCPU-hours.", "Its runs, timed or not, include those on the perfect crystal, but not any shared ones behind its elements' energies and its competing phases."]}}